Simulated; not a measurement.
{"formula": "GeSe", "space_group": "Pnma", "property": "a dopant's or impurity's charge states, levels and formation energy", "of": {"defect": "Bi on Ge's site"}, "series": ["Guests on Ge's site in GeSe (Pnma)", "Bi on Ge's site in different crystals"], "results": {"r²SCAN+rVV10": {"method": {"name": "r²SCAN+rVV10 supercell at one k-point, searched from several starting structures in PBEsol, corrected for its size, and set against HSE06's band edges, with the energies of the states that are stable or nearly so from a larger supercell of 96 atoms at four k-points", "program": "VASP 6.6.1 for the supercells and the alignment of the band edges, and our DFT code for the host's permittivities, gap in HSE06 and competing phases, with our own scripts for the search, the relaxations and the size correction", "known_error": "As it's run here, 16 levels of single donors were 0.12 eV from measured ones on average, or 39% of their mean depth. It gave no value for 4 more, which may be the harder ones. The tests of the method as it's run here weren't blind: the calculation, and our rules for which values count, were refined after results on those cases had been seen, though nothing was fitted to them. With earlier builds and no larger supercell, a blind test missed our pass mark on 20 donors, whose depths were 0.15 eV from measured ones on average (75% of the mean depth). Formation energies were checked only for 8 interstitial 3d metals in Si, and were 0.43 eV (16%) from measured ones on average, and mostly too low.", "formation_energies": "They are VASP's, all lowered by 0.01 eV, which is our DFT code's difference from it on single points at a charge of +1, each with its own elements. That is because VASP's PAW files here are lighter."}, "values": {"host_band_gap_in_HSE06_eV": 1.36, "stable_charges": [1, -1], "transition_levels": [{"charges": "+1/-1", "above_valence_band_eV": 1.16, "below_conduction_band_eV": 0.19}], "formation_energy_with_fermi_level_at_valence_band_top_eV": {"+1": -0.09, "-1": 2.24, "-2": 3.92, "-3": 5.58}, "formation_energy_with_fermi_level_in_mid_gap_eV": 0.59, "growth_for_these_energies": {"favours_the_defect": "most", "chemical_potentials_from_elements_at_0_K_eV": {"Bi": -0.42, "Ge": 0.0}, "in_equilibrium_with": ["the phases into which the crystal would decompose, in its place", "elemental Ge", "solid GeSe₂ from the Materials Project", "solid Bi₂Se₃ from the Materials Project"]}}, "bader_charges": {"method": "Bader's partition of r²SCAN+rVV10's density in our DFT code, on VASP's structures and spins, in units of e. They are usually much smaller than formal charges.", "by_the_cell's_charge": {"+1": {"guest": 1.09, "atom_that_it_replaces": 0.69, "nearest_neighbours": [{"element": "Ge", "count": 1, "mean_charge": 0.66, "in_the_perfect_crystal": 0.69}, {"element": "Se", "count": 3, "mean_charge": -0.66, "in_the_perfect_crystal": -0.69}]}, "−1": {"guest": 0.69, "atom_that_it_replaces": 0.69, "nearest_neighbours": [{"element": "Ge", "count": 2, "mean_charge": 0.56, "in_the_perfect_crystal": 0.69}, {"element": "Se", "count": 5, "mean_charge": -0.73, "in_the_perfect_crystal": -0.69}]}}}, "second_code": {"method": "Our DFT code repeated the stable states in r²SCAN+rVV10 as single points on VASP's structures and spins, with its own PAW files and its own energies of the elements. It then searched each for a lower electronic state, with the spin free and the atoms held. The structures, the band edges, any change in a larger supercell and any hydrogen-like estimate are taken from the first calculation, so those aren't checked.", "levels_above_valence_band": {"(+1/−1)": {"VASP_eV": 1.16, "dft_eV": 1.18, "difference_as_percent_of_the_gap": 1.3}}, "formation_energy_from_the_elements_in_mid_gap": {"VASP_eV": 0.18, "dft_eV": 0.17, "difference_as_percent": -6.6}, "search_by_charge": {"+1": "It found no state more than 0.05 eV lower.", "−1": "It found no state more than 0.05 eV lower."}}}, "HSE06": {"method": {"name": "HSE06 supercell at one k-point, with the atoms relaxed from where r²SCAN+rVV10 left them after a search in PBEsol, and corrected for its size, with r²SCAN+rVV10's changes of energy in a larger supercell of 96 atoms at four k-points", "program": "Our DFT code, after the semilocal runs in VASP 6.6.1, with our own scripts for the search, the relaxations and the size correction", "known_error": "As it's run here, 19 levels of single donors were 0.10 eV from measured ones on average, or 32% of their mean depth. It gave no value for 1 more, which may be the harder ones. The tests of the method as it's run here weren't blind: the calculation, and our rules for which values count, were refined after results on those cases had been seen, though nothing was fitted to them. With an earlier build of VASP, no larger supercell and the atoms held, a blind test missed our pass mark on 20 donors, whose depths were 0.13 eV from measured ones on average (59% of the mean depth)."}, "values": {"host_band_gap_eV": 1.37, "stable_charges": [1, -1], "transition_levels": [{"charges": "+1/-1", "above_valence_band_eV": 1.19, "below_conduction_band_eV": 0.18}]}}, "DD-RSH-CAM": {"method": {"name": "DD-RSH-CAM supercell at one k-point, with the atoms relaxed from where r²SCAN+rVV10 left them after a search in PBEsol, and corrected for its size, with r²SCAN+rVV10's changes of energy in a larger supercell of 96 atoms at four k-points", "program": "Our DFT code, after the semilocal runs in VASP 6.6.1, with our own scripts for the search, the relaxations and the size correction", "known_error": "As it's run here, 20 levels of single donors were 0.15 eV from measured ones on average, or 50% of their mean depth, and mostly too deep. The tests of the method as it's run here weren't blind: the calculation, and our rules for which values count, were refined after results on those cases had been seen, though nothing was fitted to them. With an earlier build of VASP, no larger supercell and the atoms held, a blind test missed our pass mark on 17 donors, whose depths were 0.19 eV from measured ones on average (79% of the mean depth)."}, "values": {"host_band_gap_eV": 1.31, "stable_charges": [1, -1], "further_charges_may_be_stable": true, "transition_levels": [{"charges": "+1/-1", "above_valence_band_eV": 1.16, "below_conduction_band_eV": 0.14}]}}}, "formation_energy_from_the_elements_in_mid_gap": {"about": "The guest comes from its element at 0 K, and any atom that it replaces returns to its own, so no compound limits their chemical potentials. The Fermi level is in the middle of HSE06's gap, and each method has its own lowest charge there. The elements have r²SCAN's structures and magnetic orders in each method, but for weak moments and moves worth under 0.05 eV, and any change that r²SCAN found in a larger supercell is added in each. Unless it's noted otherwise, the r²SCAN and rev-vdW-DF2 values are VASP's, shifted by our DFT code's difference from it on single points in r²SCAN. The HSE06 value comes from the same code and supercells as its levels, with no dispersion forces. The rev-vdW-DF2 value comes from single points in VASP on r²SCAN's structures and spins, at each charge within 0.5 eV of the lowest in r²SCAN. HSE06's and rev-vdW-DF2's formation energies haven't been checked against measurements.", "r²SCAN+rVV10": {"program": "VASP, shifted towards our DFT code", "charge": 1, "energy_eV": 0.17}, "HSE06": {"program": "our DFT code", "charge": 1, "energy_eV": 0.25, "by_charge_with_fermi_level_at_valence_band_top_eV": {"−1": 1.94}}, "rev-vdW-DF2": {"program": "VASP, shifted towards our DFT code", "charge": 1, "energy_eV": 0.34}}, "explaining_quantities": {"about": "These are for the first supercell, and the charges that came out stable, except those whose energy is only an estimate. Each functional relaxes from the last one's structure, and stops once it's predicted to gain under 8 meV more (16 in r²SCAN, after its first step), so distances may be a few hundredths of an Å off its own minimum, or still the last one's. One k-point can split bonds that should be equal, by as much as 6% for a soft centre in a narrow gap, and so a splitting of that size doesn't show a real distortion. A guest's move off its site may be false too. Orbitals are Kohn–Sham ones at the supercell's one k-point, which misses the band edges, and count from that functional's own valence-band top with no correction for the cell's charge, so they aren't transition levels. The nearest atoms needn't all be bonded.", "host_band_edges_on_r²SCAN+rVV10's_structure_with_the_mean_potentials_aligned": {"r²SCAN+rVV10": {"valence_band_top_eV": 0.0, "conduction_band_bottom_eV": 1.02}, "HSE06": {"valence_band_top_eV": -0.15, "conduction_band_bottom_eV": 1.21}}, "host_static_permittivity_in_r²SCAN_principal_values": [16.9, 17.6, 22.3], "r²SCAN+rVV10": {"moments_and_shares": "within VASP's atomic spheres", "nearest_atoms_of_the_replaced_atom_Å": {"Se": [2.54, 2.55, 2.56]}, "by_charge": {"+1": {"nearest_atoms_Å": {"Se": [3.39, 3.4], "Ge": [3.33, 3.38]}, "guest_off_its_site_Å": 0.18, "largest_move_of_a_host_atom_Å": 0.13, "the_cell's_moment_μB": 0, "highest_filled_orbital": {"eV": -0.2, "percent_on_the_guest": 0}, "lowest_empty_orbital": {"eV": 1.2, "percent_on_the_guest": 19}}, "-1": {"nearest_atoms_Å": {"Se": [2.82, 3.14, 3.35, 3.38], "Ge": [2.88, 3.07]}, "guest_off_its_site_Å": 0.86, "largest_move_of_a_host_atom_Å": 0.52, "the_cell's_moment_μB": 0, "highest_filled_orbital": {"eV": 0.3, "percent_on_the_guest": 33}, "lowest_empty_orbital": {"eV": 1.27, "percent_on_the_guest": 15}}}}, "HSE06": {"moments_and_shares": "Hirshfeld's and Voronoi's, in our DFT code", "nearest_atoms_of_the_replaced_atom_Å": {"Se": [2.53, 2.55, 2.56]}, "by_charge": {"+1": {"nearest_atoms_Å": {"Ge": [3.37]}, "guest_off_its_site_Å": 0.16, "largest_move_of_a_host_atom_Å": 0.14, "the_cell's_moment_μB": 0, "highest_filled_orbital": {"eV": -0.21, "percent_on_the_guest": 0}, "lowest_empty_orbital": {"eV": 1.57, "percent_on_the_guest": 12}}, "-1": {"nearest_atoms_Å": {"Se": [3.15, 3.38, 3.38], "Ge": [2.88, 3.11]}, "guest_off_its_site_Å": 0.88, "largest_move_of_a_host_atom_Å": 0.52, "the_cell's_moment_μB": 0, "highest_filled_orbital": {"eV": 0.28, "percent_on_the_guest": 24}, "lowest_empty_orbital": {"eV": 1.65, "percent_on_the_guest": 10}}}}, "DD-RSH-CAM": {"moments_and_shares": "Hirshfeld's and Voronoi's, in our DFT code", "nearest_atoms_of_the_replaced_atom_Å": {"Se": [2.54, 2.56, 2.56]}, "by_charge": {"+1": {"nearest_atoms_Å": {"Se": [3.39], "Ge": [3.36, 3.4]}, "guest_off_its_site_Å": 0.17, "largest_move_of_a_host_atom_Å": 0.14, "the_cell's_moment_μB": 0, "highest_filled_orbital": {"eV": -0.18, "percent_on_the_guest": 0}, "lowest_empty_orbital": {"eV": 1.52, "percent_on_the_guest": 12}}, "-1": {"nearest_atoms_Å": {"Se": [2.8, 3.15, 3.37, 3.38], "Ge": [2.91, 3.12]}, "guest_off_its_site_Å": 0.86, "largest_move_of_a_host_atom_Å": 0.52, "the_cell's_moment_μB": 0, "highest_filled_orbital": {"eV": 0.29, "percent_on_the_guest": 24}, "lowest_empty_orbital": {"eV": 1.6, "percent_on_the_guest": 10}}}}}, "structure": {"host": {"relaxed_in": "r²SCAN+rVV10", "relaxed_by": "our DFT code", "cell": {"a": 10.967, "b": 3.797, "c": 4.549}, "sites": [["Ge", "4c", 0.1245, 0.25, 0.1161], ["Se", "4c", 0.3517, 0.25, 0.9891]], "starting_structure": "a measured one from the Crystallography Open Database"}, "defect_in_r²SCAN+rVV10": {"supercell_vectors_Å": [[0.0, -3.797, -9.098], [0.0, -11.391, 0.0], [-10.967, 0.0, -4.549]], "the_16_nearest_atoms_from_the_guest_by_charge_Å": {"+1": [["Se", 0.51, -2.0, 1.79], ["Se", 0.5, 2.01, 1.8], ["Se", 2.71, 0.03, -0.53], ["Ge", -2.58, 1.86, -0.98], ["Ge", -2.57, -1.95, -1.0], ["Se", 0.55, 1.88, -2.77], ["Se", -2.81, -0.05, 1.91], ["Se", 0.54, -1.88, -2.8], ["Ge", 0.19, 3.84, 0.04], ["Ge", 0.19, -3.85, 0.04], ["Se", -2.86, -0.04, -2.67], ["Ge", 3.03, -1.89, -2.21], ["Ge", 3.05, 1.96, -2.2], ["Ge", 3.01, -1.87, 2.39], ["Ge", 3.02, 1.93, 2.37], ["Ge", 0.2, 0.0, -4.49]], "-1": [["Se", 2.72, 0.58, -0.01], ["Se", 0.67, -1.2, -2.46], ["Ge", 0.1, -2.8, 0.67], ["Ge", -2.73, -1.3, -0.53], ["Se", 0.47, -1.4, 2.77], ["Se", 0.49, 2.4, 2.29], ["Se", 0.44, 2.43, -2.31], ["Ge", -2.43, 2.49, -0.49], ["Se", -2.96, 0.59, -2.18], ["Ge", 3.15, -1.29, -1.66], ["Se", -2.83, 0.57, 2.46], ["Se", 2.55, -3.11, 0.05], ["Ge", 2.86, 2.54, -1.67], ["Ge", 0.27, 0.72, -4.22], ["Ge", 2.97, -1.3, 3.01], ["Ge", 0.09, 4.37, 0.81]]}}}, "notes": {"on all the methods": ["Charges from +3 to −3 were calculated, in a supercell of 48 atoms whose images lie 9.9 Å apart. There, at one mean-value k-point, away from Γ, VASP relaxed 81 defect structures with PBEsol, and then, with r²SCAN+rVV10, the best at each charge that the defect held. A relaxation stops, often at its first step in the second functional, once it is predicted to gain under 4 meV more in the first or 8 meV in the second (16 after its first step), and that gain is counted. One that runs out of steps may have up to 50 meV left. The size correction (after Kumagai and Oba) uses a static permittivity of 17 to 22 by axis. Of the structures in PBEsol, 40 began from random distortions, at charges of +1, 0, −1 and −2, and eight of these came to no usable end. Where PBEsol left other forms near the best there, the lowest few were relaxed in r²SCAN+rVV10 too. Last, eight in PBEsol began from the best structure of a nearby charge. That stage found no clearly lower state that is counted.", "Spin–orbit coupling is left out, and could move a level in the 6p shell of Bi by half an eV or more, though hardly one in its 6s shell.", "Only the nearest neighbours are listed, so longer bonds may be left out.", "Every value leaves out spin–orbit coupling, which in r²SCAN+rVV10 narrows the host's gap by 0.02 eV (2%).", "The host was relaxed with its symmetry kept. On a coarser k-mesh that both codes took, VASP's gap with the supercell's PAW files differs from our DFT code's in HSE06 by −0.004 eV (−0.3%), and in DD-RSH-CAM by +0.037 eV (+2.8%).", "DD-RSH-CAM's share of exact exchange comes from the electronic permittivity in r²SCAN, and wasn't made self-consistent. Fitted to the screening in the random-phase approximation on r²SCAN's bands, its inverse range is 1.23 Å⁻¹.", "The search can still miss a lower structure. In 91 settled defects of a random sample, twelve further random starting structures at each charge that they held lowered the least energy at some Fermi level by over 0.1 eV in 11, in r²SCAN's first supercell. The median of those falls was 0.4 eV (17% of the gap), and the largest 1.9 eV. Counting unstable charges too, 27 of 424 states fell by over 0.1 eV. This record's values include no such further random structures.", "To scale any error here, 0.1 eV is 7.4% of this crystal's gap in HSE06. The tests and other runs of ours that the methods' notes cite mostly used earlier builds of the programs."], "on r²SCAN+rVV10": ["Aligned by the mean electrostatic potential, HSE06's valence-band top lies 0.15 eV below r²SCAN+rVV10's, and its conduction-band bottom 0.19 eV above r²SCAN+rVV10's, whose gap is 1.02 eV with the supercell's settings. Unless it is said below, a deep level stays put while those edges move, so its depth changes by that edge's shift.", "With r²SCAN+rVV10, VASP also relaxed the states that are stable or nearly so in a larger supercell, of 96 atoms whose images lie 14.2 Å apart, and corrected them likewise. That changed their energies by −0.04 eV at +1, −0.02 eV at 0 and +0.01 eV at −1. In that cell they and the perfect crystal were last relaxed with four k-points in place of one, which by itself changed their energies by up to 0.01 eV, except that a state with a trapped or a widely spread carrier kept one, and takes that change from a state without it. The results include those changes, while the structures are the first cell's. Any other charge takes the change of the nearest one that was repeated. Counting from the valence-band top, the first cell alone gave (+1/−1) at 1.14 eV.", "The level (+1/−1) takes more than one electron at once (negative U), and there the charge 0 lies 0.18 eV higher by a hydrogen-like estimate.", "At a charge of −3 it or the atoms near it can rearrange, but the best such structure that was found misses being stable by 0.62 eV where it comes nearest: it has 3 Ge at 2.85 to 3.11 Å and 5 Se at 2.90 to 3.41 Å, where Ge had 4 Se at 2.56 to 3.49 Å, and lies 0.5 Å off the site, and one Ge atom has moved 0.9 Å towards the defect's site.", "These energies put the crystal 12 meV per atom above its competing phases of other formulas, which is within the functional's error, so it is taken as level with them, which narrows the chemical potentials' range or fixes them.", "With the Fermi level less than 0.09 eV above the valence-band top its energy is below zero, so it would form until it had pushed the Fermi level back.", "At a charge of −2, where it isn't stable, the last carriers may be the band's own, which only so small a cell holds near the defect.", "The chemical potentials rest on energies at 0 K in r²SCAN+rVV10, by our DFT code, of the elements, the host and any competing phases, each relaxed within its symmetry and searched for lower magnetic states in small cells. Those phases were picked from lists of known and predicted crystals by earlier calculations and learned potentials' estimates, so one may have been missed. Unmeasured cells that seem to be only the host with a little of the guest weren't counted."], "on HSE06": ["Our DFT code then relaxed the perfect cell and five of the defect's structures in HSE06, on the same lattice but without dispersion forces. The perfect cell's atoms moved by up to 0.01 Å, which gained 0.01 eV, and the defect's structures were given the same moves beforehand. The valence-band top and the gap of 1.37 eV are HSE06's by our DFT code for the crystal's own cell, whose atoms were relaxed likewise, but on a k-mesh and with its symmetry kept. That widened the gap by 0.01 eV.", "At each structure's end our DFT code searched for a lower electronic state, with the net spin free. The atoms were held in that search, so it can miss a state that is lower only once they have moved. For the states that count it found none more than 0.03 eV lower.", "With r²SCAN+rVV10, VASP also relaxed the states that are stable or nearly so in a larger supercell, of 96 atoms whose images lie 14.2 Å apart, and corrected them likewise. That changed their energies by −0.04 eV at +1, −0.02 eV at 0 and +0.01 eV at −1. In that cell they and the perfect crystal were last relaxed with four k-points in place of one, which by itself changed their energies by up to 0.01 eV, except that a state with a trapped or a widely spread carrier kept one, and takes that change from a state without it. HSE06 wasn't run in that cell, and its energies at those charges are given the same changes. Any other charge takes the change of the nearest one that was repeated.", "As the Fermi level rises through the gap, the defect's charge goes from +1 to −1. (+1/−1) lies 1.19 eV above the valence-band top and 0.18 eV below the conduction-band bottom. It takes more than one electron at once (negative U), and there the charge 0 lies 0.10 eV higher.", "Counting from the valence-band top, the study from r²SCAN+rVV10's energies, in HSE06's gap of 1.36 eV on r²SCAN's structure, has (+1/−1) at 1.16 eV.", "At a charge of −3 it can rearrange, but the best such structure that was found misses being stable by 0.42 eV where it comes nearest: it has 3 Ge at 2.82 to 3.13 Å and 4 Se at 2.86 to 3.33 Å, where Ge had 3 Se at 2.55 Å, and lies 0.5 Å off the site, and one Ge atom has moved 1.0 Å towards the defect's site.", "The defect's own relaxation in HSE06 gained 0.01 eV at +1, 0.02 eV at 0, 0.02 eV at −1, 0.03 eV at −2 and 0.04 eV at −3.", "The following capture's numbers are only for information, and aren't settled, since one of its two states isn't counted as stable. At a charge of −1 the defect can capture a hole from the valence-band top, which frees 1.08 eV. The atoms then move, by 12.5 amu^½ Å in mass-weighted distance, and give 0.62 eV to phonons, so the emission peaks at 0.46 eV. Of that relaxation, 0.05 eV is the correction for the cell's size, mostly for the ions' polarisation beyond it. The motion and its forces are only those within the cell. By the forces that set off that motion, the phonons' mean energy is 11 meV, and so the Huang–Rhys factor is 54. That makes the band 0.20 eV wide at half its height in the cold, and 0.43 eV at 300 K. The two states' parabolas cross 0.09 eV up, which is the classical barrier to capture without light. Any error in HSE06's gap passes into these energies. This capture is at the level (0/−1), 1.08 eV above the valence-band top and 0.29 eV below the conduction-band bottom. That isn't among the levels above, since the state at a charge of 0 misses being stable by 0.10 eV where it comes nearest."], "on DD-RSH-CAM": ["Our DFT code then relaxed the perfect cell and five of the defect's structures in DD-RSH-CAM, on the same lattice but without dispersion forces. The perfect cell's atoms moved by up to 0.01 Å, which gained 0.00 eV, and the defect's structures were given the same moves beforehand. The valence-band top and the gap of 1.31 eV are DD-RSH-CAM's by our DFT code for the crystal's own cell, whose atoms were relaxed likewise, but on a k-mesh and with its symmetry kept. That hardly changed the gap. DD-RSH-CAM's share of exact exchange falls from 100% at short range to 8% at long range, which is the inverse of the crystal's electronic permittivity, and is half way between at 0.4 Å.", "At each structure's end our DFT code searched for a lower electronic state, with the net spin free. The atoms were held in that search, so it can miss a state that is lower only once they have moved. For the states that count it found none more than 0.03 eV lower.", "With r²SCAN+rVV10, VASP also relaxed the states that are stable or nearly so in a larger supercell, of 96 atoms whose images lie 14.2 Å apart, and corrected them likewise. That changed their energies by −0.04 eV at +1, −0.02 eV at 0 and +0.01 eV at −1. In that cell they and the perfect crystal were last relaxed with four k-points in place of one, which by itself changed their energies by up to 0.01 eV, except that a state with a trapped or a widely spread carrier kept one, and takes that change from a state without it. DD-RSH-CAM wasn't run in that cell, and its energies at those charges are given the same changes. Any other charge takes the change of the nearest one that was repeated.", "As the Fermi level rises through the gap, the defect's charge goes from +1 to −1. (+1/−1) lies 1.16 eV above the valence-band top and 0.14 eV below the conduction-band bottom. It takes more than one electron at once, but there the charge 0 lies 0.07 eV higher, so near that a negative U isn't shown.", "Counting from the valence-band top, the study from r²SCAN+rVV10's energies, in HSE06's gap of 1.4 eV, has (+1/−1) at 1.16 eV. That puts (+1/−1) 0.19 eV below HSE06's conduction-band bottom.", "At a charge of −3 it can rearrange, but the best such structure that was found misses being stable by 0.42 eV where it comes nearest: it has 3 Ge at 2.86 to 3.14 Å and 5 Se at 2.86 to 3.48 Å, where Ge had 4 Se at 2.56 to 3.48 Å, and lies 0.5 Å off the site, and one Ge atom has moved 1.0 Å towards the defect's site.", "The defect's own relaxation in DD-RSH-CAM gained 0.02 eV at +1, 0.02 eV at 0, 0.02 eV at −1, 0.02 eV at −2 and 0.03 eV at −3.", "The following capture's numbers are only for information, and aren't settled, since one of its two states isn't counted as stable. At a charge of −1 the defect can capture a hole from the valence-band top, which frees 1.09 eV. The atoms then move, by 15.7 amu^½ Å in mass-weighted distance, and give 0.62 eV to phonons, so the emission peaks at 0.47 eV. Of that relaxation, 0.05 eV is the correction for the cell's size, mostly for the ions' polarisation beyond it. The motion and its forces are only those within the cell. By the forces that set off that motion, the phonons' mean energy is 11 meV, and so the Huang–Rhys factor is 57. That makes the band 0.19 eV wide at half its height in the cold, and 0.43 eV at 300 K. The two states' parabolas cross 0.09 eV up, which is the classical barrier to capture without light. Any error in DD-RSH-CAM's gap passes into these energies. This capture is at the level (0/−1), 1.09 eV above the valence-band top and 0.21 eV below the conduction-band bottom. That isn't among the levels above, since the state at a charge of 0 misses being stable by 0.07 eV where it comes nearest. In that state, with one unpaired electron, it has 4 Se at 2.75 to 3.32 Å and 1 Ge at 3.25 Å, where Ge had 4 Se at 2.56 to 3.44 Å, and lies 0.3 Å off the site."]}, "run_times": ["HSE06 single point, with a search for lower states, in our DFT code, 2 runs (48 atoms): 141 to 351 s each on 8 vCPUs (AMD EPYC).", "HSE06 relaxation, with a search for lower states, in our DFT code, 7 runs (48 atoms): 84 to 1,047 s each on 8 vCPUs (AMD EPYC, Intel Xeon).", "HSE06 band edges of the host in our DFT code (8 atoms): 8 s on 16 vCPUs (AMD EPYC).", "HSE06 relaxation of the host's own cell in our DFT code (8 atoms): 38 s on 8 vCPUs (Intel Xeon).", "HSE06 band edges of the host in our DFT code (8 atoms): 20 s on 8 vCPUs (AMD EPYC).", "DD-RSH-CAM single point, with a search for lower states, in our DFT code, 2 runs (48 atoms): 209 to 466 s each on 8 vCPUs (AMD EPYC, Intel Xeon).", "DD-RSH-CAM relaxation, with a search for lower states, in our DFT code, 7 runs (48 atoms): 121 to 770 s each on 8 vCPUs (AMD EPYC, Intel Xeon).", "DD-RSH-CAM band edges of the host in our DFT code (8 atoms): 10 s on 16 vCPUs (AMD EPYC).", "DD-RSH-CAM relaxation of the host's own cell in our DFT code (8 atoms): 96 s on 8 vCPUs (Intel Xeon).", "DD-RSH-CAM band edges of the host in our DFT code (8 atoms): 53 s on 8 vCPUs (Intel Xeon).", "HSE06 single point of a reference in our DFT code, 2 runs (2 atoms): 16 s each on 8 vCPUs (AMD EPYC).", "r²SCAN+rVV10 single point, with a search for lower states, in our DFT code, 3 runs (48 atoms): 36 to 96 s each on 8 vCPUs (AMD EPYC, Intel Xeon).", "r²SCAN+rVV10 single point of a reference in our DFT code, 2 runs (2 atoms): 3 to 14 s each on 8 vCPUs (AMD EPYC, Intel Xeon)."]}